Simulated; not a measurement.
{"formula": "Li2MoBr6", "space_group": "R-3", "property": "band gap", "method": {"name": "HSE06, without phonons or spin–orbit coupling", "program": "dft", "known_error": "In our one test on a magnet of a 4d or 5d metal HSE06's gap was about 2 eV wider than the measured one, and in 44 magnetic insulators of 3d metals it missed by 0.7 eV on average."}, "notes": ["Those differ slightly, which adds to the error of any difference between the runs, and can by itself fail a check.", "The least direct gap is taken within one spin.", "HSE06's band edges were sought on its k-mesh, at points where the ground state's bands lie at or near their edges, and where its own levels pointed to a narrower gap. So a place that symmetry doesn't fix is usually taken from those bands, and is only rough.", "An atomic sphere holds only a third to three quarters of a 4d or 5d ion's spin.", "Coordinates of k are in the reciprocal axes of the conventional cell.", "The remaining notes are on the crystal's structure and ground state.", "r²SCAN+U+rVV10 can choose the wrong magnetic order, or give one to a crystal that really has none."], "caution": "The crystal's structure or ground state is in some doubt; see the notes after the results.", "values": {"band_gap_eV": 0.96, "gap_type": "indirect", "valence_top_at": "near k = (0.04, 0.46, 0.05)", "conduction_bottom_at": "Γ", "least_direct_gap_eV": 1.26, "least_direct_gap_at": "Γ", "sizes_of_the_largest_moments_within_atomic_spheres_μB": {"Mo": 1.54}}, "structure": {"cell": {"a": 6.592, "c": 18.273}, "sites": [["Li", "6c", 0, 0, 0.3322], ["Mo", "3a", 0, 0, 0], ["Br", "18f", 0.0025, 0.319, 0.0809]], "relaxed_in": "r²SCAN+U+rVV10 (U = 2.7 eV on Mo)", "starting_structure": "a calculated one, made by putting other elements into a structure from the Materials Project or the Crystallography Open Database and relaxing it with the learned potential PET-OMat"}, "ground_state": {"method": "r²SCAN+U+rVV10", "program": "dft", "energy_above_hull_meV_per_atom": 32, "band_gap_eV": 0.53, "magnetic_order": "ferromagnetic"}, "notes_on_the_results": {"notes": ["Both edges belong to the majority spin.", "The remaining notes are on the crystal's structure and ground state.", "The gap depends on the magnetic order: on the k-points of the final runs in r²SCAN+U+rVV10, an order with opposed spins at +3.4 meV per Mo has a gap about 0.3 eV wider than the given order's.", "The gap in r²SCAN+U+rVV10 may be too narrow, but a U on Mo or W can also open a gap in a crystal that is really a metal."]}, "run_times": {"this_property": ["HSE06 single point with band energies (9 atoms, 50 k-points, bands at 3 k-points, spin-polarised): 25 s on 16 vCPUs (AMD EPYC).", "PBEsol+U single point, 6 runs (9 atoms, 16 k-points, spin-polarised): 4 to 8 s each on 4 vCPUs, summing to 32 s.", "PBEsol+U search for the lowest filling of the orbitals (9 atoms, 16 k-points, spin-polarised, light settings): 50 s on 4 vCPUs (Intel Xeon Platinum 8488C).", "HSE06 single point with band energies (9 atoms, 50 k-points, bands at 3 k-points, spin-polarised): 96 s on 16 vCPUs (Intel Xeon).", "Together these used 38 vCPU-minutes."]}}